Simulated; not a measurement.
{"formula": "Pd6Au2Sb", "space_group": "C2/m", "property": "Mössbauer parameters", "of": {"nucleus": "121Sb"}, "method": {"name": "r²SCAN", "program": "dft", "known_error": "In our tests its isomer shifts missed 16 measured ones by 0.5 mm/s on average, and its quadrupole couplings missed 83 measured ones of various elements, three of them Sb's, by 10% in the median."}, "notes": ["The parameters are for atoms at rest. Velocities are for the γ ray of 37.13 keV. The coupling is eQVzz, for the ground level's tabulated quadrupole moment Q of −543 mb (Stone, IAEA, INDC(NDS)-0833, 2021).", "The isomer shift is against InSb, from the density at the nucleus by a straight line that is fitted to the measured shifts of 16 sites. In our tests that line put InSb itself at +0.47 mm/s, and not at zero. How well it ranks similar crystals hasn't been tested.", "Spin–orbit coupling is left out, which can move the gradients at and beside Au and Sb. In our tests it moved some heavy elements' by next to nothing, and Bi's in Bi₂Se₃ by over half."], "structure": {"cell": {"a": 8.73, "b": 4.126, "c": 8.353, "beta": 105}, "sites": [["Pd", "4i", 0.0091, 0, 0.3326], ["Pd", "4i", 0.3393, 0, 0.4446], ["Pd", "4i", 0.3431, 0, 0.1066], ["Au", "4i", 0.3163, 0, 0.7616], ["Sb", "2a", 0, 0, 0]], "relaxed_in": "r²SCAN", "starting_structure": "a calculated one from the Alexandria database"}, "values": {"sites": {"Sb": {"isomer_shift_mm_per_s": 0.23, "quadrupole_coupling_mm_per_s": 4.21, "Vzz_1e21_V_per_m2": -9.6, "asymmetry": 0.79, "Vzz_axis": "at 50° to its shortest bond (to Pd)"}}}, "ground_state": {"method": "r²SCAN", "program": "dft", "energy_above_hull_meV_per_atom": 65, "magnetic_order": "none"}, "notes_on_the_results": {"notes": ["By Löwdin's projections, Sb's valence shell holds 1.63 s and 3.20 p electrons, of which the p orbital along the axis of Vzz holds 1.09 electrons, and the two across it 1.05 each on average. These counts move charge from anions to cations, so they compare only between sites with like neighbours, and to about 0.03 electron. In our tests an imbalance of under 0.2 electron followed the gradient poorly. In a few test crystals an s electron was worth about −19 mm/s of shift, and a p electron +1."]}, "run_times": {"this_property": ["r²SCAN single point with electric field gradients, 2 runs (9 atoms): 16 s (1,296 k-points) and 38 s (2,800 k-points) on 16 vCPUs (AMD EPYC).", "r²SCAN single point (9 atoms, 576 k-points): 20 s on 16 vCPUs (AMD EPYC).", "Together these used 20 vCPU-minutes."]}}